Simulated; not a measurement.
{"formula": "Sr2Cr2O7", "space_group": "C2/m", "property": "band gap", "method": {"name": "HSE06, without phonons or spin–orbit coupling", "program": "dft", "known_error": "In our tests on 44 magnetic insulators of 3d metals, HSE06 missed the measured gap, mostly an edge of absorption, by 0.7 eV on average, and was usually too wide."}, "notes": ["Whether the gap is direct is judged in the zone of the magnetic cell, which is twice as large as the crystal's primitive cell and folds its bands.", "HSE06 can hold up moments and open a false gap in a compound that is really a metal, as many with one d electron or a mixed valence are.", "The remaining notes are on the crystal's structure and ground state.", "r²SCAN+U can choose the wrong magnetic order, or give one to a crystal that really has none."], "caution": "The crystal's structure or ground state is in some doubt; see the notes after the results.", "values": {"band_gap_eV": 2.16, "gap_type": "indirect", "least_direct_gap_eV": 2.24, "sizes_of_the_largest_moments_within_atomic_spheres_μB": {"Cr": 0.77}}, "structure": {"cell": {"a": 7.509, "b": 9.755, "c": 4.964, "beta": 100.71}, "sites": [["Sr", "4g", 0, 0.3025, 0], ["Cr", "4i", 0.216, 0, 0.4175], ["O", "2c", 0, 0, 0.5], ["O", "4i", 0.3661, 0, 0.7117], ["O", "8j", 0.2366, 0.1421, 0.2338]], "relaxed_in": "r²SCAN+U (U = 1 eV on Cr)", "starting_structure": "a calculated one from the Alexandria database"}, "ground_state": {"method": "r²SCAN+U", "program": "dft", "energy_above_hull_meV_per_atom": 110, "band_gap_eV": 0.52, "magnetic_order": "antiferromagnetic", "kind_of_order_is_decided_in_this_method": false}, "notes_on_the_results": {"notes": ["The remaining notes are on the crystal's structure and ground state.", "The magnetic order is undecided, since the lowest states are too close to rank with confidence.", "The gap depends on the order: in r²SCAN+U and on the same k-points, another state, with a net moment of 2.0 μB per formula unit, has a gap that is 0.25 eV narrower.", "In its magnetic order, a distortion shifts atoms by up to 0.02 Å, which is averaged out in the structure that is given."]}, "run_times": {"this_property": ["HSE06 single point with band energies (22 atoms, 3×3×3 k-mesh, bands at 3 k-points, spin-polarised): 9.5 min on 16 vCPUs (AMD EPYC)."]}}